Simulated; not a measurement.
{"series": "Wet etching of Si(SiH₃)₃–Cl, with 4 further water molecules", "what_changes": "the etchant", "about": "These values are gathered from the members' own records, and the series may have further members that aren't given here. A pair of members is compared in the methods that have both. The methods disagree on it if two put it in opposite orders, each by more than any stated margin, and it's otherwise too close to tell if one is within that margin. Signs are counted likewise. A percentage is null where the mean size is within the margin. Agreement between methods doesn't show that they're right.", "quantities": [{"quantity": "the free-energy barrier at 25 °C, in kJ/mol, as the largest rise from the separate reactants, their complex or an intermediate", "methods_and_checks": ["Each cluster is a free molecule, whose name gives the bond that breaks after a dash, or as atoms 1 and 2 of its SMILES, and one step's rate isn't a film's etch rate. The functionals' values are def2-TZVPD single points by PySCF 2.15.1, in SMD water unless another continuum is named, on B3LYP-D4's structures, which a learned potential proposed, and with B3LYP-D4's vibrations. Any CCSD(T) is Psi4 1.11's DLPNO, with MP2's correction to the basis limit and ωB97M-V's solvation. The separate reactants are the cluster alone, and the etchant with its waters, each at 1 mol/L but for water, which is pure. Every method's barrier is along the path whose top is the lowest found by ωB97M-V, though it may start from a minimum beside that path, and every method's highest free energy is on that same path, which needn't be the lowest by the other methods. These calculations missed their check against measurements. ωB97M-V's barriers are 13 kJ/mol (17%) off on average for molecules in water, and order 49 of 53 clearly different pairs rightly, but its differences are about as far off as the measured ones are large. Against films' etch rates it's 27 kJ/mol (30%) off for Si, Ge and their compounds, and 44 (54%) too low for metals' oxides. It orders only 24 of 35 clear pairs of films rightly, and wrongly makes nitride faster than silica in dilute HF, and Ge slower than Si in H₂O₂.", {"for": ["OH⁻", "H₃O⁺ (hydrolysis)"], "about": "Water's own path also runs in such a bath, so a barrier above water's doesn't mean that this etchant slows the step."}, {"for": ["H₃O⁺ (hydrolysis)"], "about": "H₃O⁺ has to stay beside the bond, and one of its own few waters attacks, so its barrier is probably higher than in a bath. "}], "members": [{"member": "water", "note": "Associative.", "ωB97M-V": 27.8, "PBE0-D3(BJ)": 33.7, "r²SCAN-D4": 31.9, "LC-ωPBE-D3(BJ)": 31.6, "ωB97M-V in C-PCM": 35.0}, {"member": "OH⁻", "note": "Associative. Its record lists a doubt.", "ωB97M-V": 36.2, "PBE0-D3(BJ)": 38.2, "r²SCAN-D4": 36.1, "LC-ωPBE-D3(BJ)": 40.0, "ωB97M-V in C-PCM": 32.2}, {"member": "H₃O⁺ (hydrolysis)", "note": "Associative.", "PBE0-D3(BJ)": 51.7, "r²SCAN-D4": 49.4, "ωB97M-V in C-PCM": 68.5}, {"member": "HF", "note": "Associative.", "ωB97M-V": 34.2, "PBE0-D3(BJ)": 46.8, "r²SCAN-D4": 38.3, "ωB97M-V in C-PCM": 47.1}, {"member": "F⁻", "note": "Associative. Its record lists a doubt.", "ωB97M-V": 44.6, "PBE0-D3(BJ)": 48.7, "r²SCAN-D4": 43.6, "LC-ωPBE-D3(BJ)": 50.1}, {"member": "HF₂⁻", "note": "Associative. Its record lists a doubt.", "ωB97M-V": 28.5, "PBE0-D3(BJ)": 36.1, "r²SCAN-D4": 29.9, "LC-ωPBE-D3(BJ)": 38.6, "ωB97M-V in C-PCM": 23.8}]}, {"quantity": "the path's highest free energy above the separate reactants at 25 °C, in kJ/mol", "methods_and_checks": ["Each cluster is a free molecule, whose name gives the bond that breaks after a dash, or as atoms 1 and 2 of its SMILES, and one step's rate isn't a film's etch rate. The functionals' values are def2-TZVPD single points by PySCF 2.15.1, in SMD water unless another continuum is named, on B3LYP-D4's structures, which a learned potential proposed, and with B3LYP-D4's vibrations. Any CCSD(T) is Psi4 1.11's DLPNO, with MP2's correction to the basis limit and ωB97M-V's solvation. The separate reactants are the cluster alone, and the etchant with its waters, each at 1 mol/L but for water, which is pure. Every method's barrier is along the path whose top is the lowest found by ωB97M-V, though it may start from a minimum beside that path, and every method's highest free energy is on that same path, which needn't be the lowest by the other methods. These calculations missed their check against measurements. ωB97M-V's barriers are 13 kJ/mol (17%) off on average for molecules in water, and order 49 of 53 clearly different pairs rightly, but its differences are about as far off as the measured ones are large. Against films' etch rates it's 27 kJ/mol (30%) off for Si, Ge and their compounds, and 44 (54%) too low for metals' oxides. It orders only 24 of 35 clear pairs of films rightly, and wrongly makes nitride faster than silica in dilute HF, and Ge slower than Si in H₂O₂.", {"for": ["OH⁻", "H₃O⁺ (hydrolysis)"], "about": "Water's own path also runs in such a bath, so a barrier above water's doesn't mean that this etchant slows the step."}, {"for": ["H₃O⁺ (hydrolysis)"], "about": "H₃O⁺ has to stay beside the bond, and one of its own few waters attacks, so its barrier is probably higher than in a bath. "}], "members": [{"member": "water", "ωB97M-V": 27.8, "PBE0-D3(BJ)": 33.7, "r²SCAN-D4": 31.9, "LC-ωPBE-D3(BJ)": 31.6, "ωB97M-V in C-PCM": 35.0}, {"member": "OH⁻", "ωB97M-V": 36.2, "PBE0-D3(BJ)": 38.2, "r²SCAN-D4": 36.1, "LC-ωPBE-D3(BJ)": 40.0, "ωB97M-V in C-PCM": 32.2}, {"member": "H₃O⁺ (hydrolysis)", "PBE0-D3(BJ)": 51.7, "r²SCAN-D4": 49.4, "ωB97M-V in C-PCM": 68.5}, {"member": "HF", "ωB97M-V": 34.2, "PBE0-D3(BJ)": 46.8, "r²SCAN-D4": 38.3, "ωB97M-V in C-PCM": 47.1}, {"member": "F⁻", "ωB97M-V": 44.6, "PBE0-D3(BJ)": 48.7, "r²SCAN-D4": 43.6, "LC-ωPBE-D3(BJ)": 50.1}, {"member": "HF₂⁻", "ωB97M-V": 28.5, "PBE0-D3(BJ)": 36.1, "r²SCAN-D4": 29.9, "LC-ωPBE-D3(BJ)": 38.6, "ωB97M-V in C-PCM": 23.8}]}, {"quantity": "the free energy of the whole reaction with the neutral reagent, between separate molecules with no explicit water at 25 °C, in kJ/mol", "methods_and_checks": ["Each cluster is a free molecule, whose name gives the bond that breaks after a dash, or as atoms 1 and 2 of its SMILES, and one step's rate isn't a film's etch rate. The functionals' values are def2-TZVPD single points by PySCF 2.15.1, in SMD water unless another continuum is named, on B3LYP-D4's structures, which a learned potential proposed, and with B3LYP-D4's vibrations. Any CCSD(T) is Psi4 1.11's DLPNO, with MP2's correction to the basis limit and ωB97M-V's solvation. The separate reactants are the cluster alone, and the etchant with its waters, each at 1 mol/L but for water, which is pure.", "Against eight measured equilibria, ωB97M-V's net reactions are 28 kJ/mol (109%) too favourable for the four in which HF replaces a borate's OH, and 6 (47%) off on average for the rest.", {"for": ["HF"], "about": "Against the NBS tables (Wagman et al., J. Phys. Chem. Ref. Data 11, Suppl. 2, 1982), ωB97M-V in SMD hydrates a lone HF 14 kJ/mol (43%) too weakly, and a water 4 kJ/mol (16%) too strongly, which by itself makes the side with HF too high."}], "members": [{"member": "water", "ωB97M-V": 22.1, "PBE0-D3(BJ)": 27.0, "r²SCAN-D4": 20.6, "LC-ωPBE-D3(BJ)": 23.1, "CCSD(T)": 24.1, "ωB97M-V in C-PCM": 15.8}, {"member": "HF", "ωB97M-V": -9.4, "PBE0-D3(BJ)": -1.6, "r²SCAN-D4": -11.5, "LC-ωPBE-D3(BJ)": -6.6, "CCSD(T)": -6.7, "ωB97M-V in C-PCM": -12.8}], "agreement": {"margin": 4.0, "all methods": {"on_each_member's_sign": {"agree": 1, "disagree": 0, "too_close_to_tell": 1}, "on_each_pair's_order": {"agree": 1, "disagree": 0}}, "PBE0-D3(BJ) against ωB97M-V": {"on_each_member's_sign": {"agree": 1, "disagree": 0, "too_close_to_tell": 1}, "on_each_pair's_order": {"agree": 1, "disagree": 0}, "mean_difference": 6.35, "mean_absolute_difference_as_percent_of_the_mean_size": 40.3, "mean_absolute_difference_in_changes_between_members_as_percent_of_their_mean_size": 9.2}, "r²SCAN-D4 against ωB97M-V": {"on_each_member's_sign": {"agree": 2, "disagree": 0}, "on_each_pair's_order": {"agree": 1, "disagree": 0}, "mean_difference": -1.8, "mean_absolute_difference_as_percent_of_the_mean_size": 11.4, "mean_absolute_difference_in_changes_between_members_as_percent_of_their_mean_size": 1.9}, "LC-ωPBE-D3(BJ) against ωB97M-V": {"on_each_member's_sign": {"agree": 2, "disagree": 0}, "on_each_pair's_order": {"agree": 1, "disagree": 0}, "mean_difference": 1.9, "mean_absolute_difference_as_percent_of_the_mean_size": 12.1, "mean_absolute_difference_in_changes_between_members_as_percent_of_their_mean_size": 5.7}, "CCSD(T) against ωB97M-V": {"on_each_member's_sign": {"agree": 2, "disagree": 0}, "on_each_pair's_order": {"agree": 1, "disagree": 0}, "mean_difference": 2.35, "mean_absolute_difference_as_percent_of_the_mean_size": 14.9, "mean_absolute_difference_in_changes_between_members_as_percent_of_their_mean_size": 2.2}, "ωB97M-V in C-PCM against ωB97M-V": {"on_each_member's_sign": {"agree": 2, "disagree": 0}, "on_each_pair's_order": {"agree": 1, "disagree": 0}, "mean_difference": -4.85, "mean_absolute_difference_as_percent_of_the_mean_size": 30.8, "mean_absolute_difference_in_changes_between_members_as_percent_of_their_mean_size": 9.2}}}]}